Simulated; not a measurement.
{"material": "amorphous SiO₂/largely crystalline HfO₂ with an oxide layer of 75% Zr and 25% Ce", "family": "dipole layers between amorphous silica and largely crystalline hafnia", "design": {"dopant": "Ce", "codopant": "Zr", "share": 75}, "added_cations_1e14_per_cm2": {"Ce": 1.81, "Zr": 5.44}, "method": "Learned potentials made this structure. NEP89 quenched the two films, and PET-MAD relaxed them, and then, with every mass set to 25 u, melted the middle of the stack at 5000 K, held it at 3200 K for 4.5 ps, cooled it to 1400 K in 9 ps and then to 100 K, and relaxed it. r²SCAN at 500 eV (PAW, Γ point, dipole correction) then relaxed it for up to 12 steps, towards 0.12 eV/Å. Atoms tagged 0 stayed where the potentials put them, and those tagged 2 moved as one body. The undoped stacks' and crystalline oxides' values were calculated beforehand in the DFT code, with the same PAW files. A threshold shift is the vacuum step of a blank, which is the same stack with a layer of HfO₂, less this stack's.", "check_against_measurements": "This method missed its check: for six elements, differences between mean shifts were 0.32 V off, where 0.25 was allowed and predicting no change gives 0.44. That supports a large change's direction, and not its size. The other quantities are unchecked. No measured shift was compared for Ce. No measured shift was compared for Zr.", "limits": "There is no silicon channel, gate metal or fixed charge, and the layer was put at the interface by hand. The potentials have no explicit long-range electrostatics. PET-MAD's energies favour large dipoles more than r²SCAN's do, so it probably exaggerates differences between layers. The slab's free faces can set its gap. The melt's height is fixed by an assumed volume for each oxide, which the added thickness mostly repeats.", "note": "This is one small glass. Its step scatters from glass to glass by 0.6 to 1.2 V, depending on the layer, so only the mean of many is a prediction. A state's shares are as the DFT code divides it among the atoms, and another division would give other shares.", "zero_of_the_shifts": "The blank only adds HfO₂ to HfO₂, which should shift nothing, yet its vacuum step lies 0.26 ± 0.05 V from that of the stack with no layer, for an unknown cause. So the zero of these shifts is unsure by about that much, and those from the blank were mostly more negative than the measured ones.", "threshold_shift_of_all_cells_V": {"mean": -0.289, "standard_error": 0.06, "cells": 124, "mean_from_the_stack_with_no_layer": -0.02}, "r2SCAN": {"vacuum_step_hafnia_less_silica_eV": 0.545, "slab_gap_eV": 0.461, "highest_filled_state_shares": {"Si": 0.0, "O": 0.94, "Hf": 0.06, "Zr": 0.0, "Ce": 0.0}, "lowest_empty_state_shares": {"Si": 0.0, "O": 0.04, "Hf": 0.0, "Zr": 0.0, "Ce": 0.96}, "threshold_shift_V": -0.941, "largest_force_left_eV_per_angstrom": 0.071, "dopants": {"Ce": {"effective_coordination_number": 4.25, "oxygen_bond_angstrom": 2.194, "share_of_its_oxygens_on_Si": 0.44, "share_of_its_oxygens_on_Hf": 0.78}, "Zr": {"effective_coordination_number": 5.17, "oxygen_bond_angstrom": 2.071, "share_of_its_oxygens_on_Si": 0.35, "share_of_its_oxygens_on_Hf": 0.52}}, "Si_O_Si_bridges": 41, "oxygens_on_one_Si": 14, "O_O_bonds": 0}, "structure_from_the_learned_potentials": {"cell_angstrom": [10.5, 10.5, 30.0], "elements": "Si O O Si Si Si Si O O Si Si O Si O O O O O O Si O O Si O O O O Si O Si O Si O O O O O O Si O O O Si O Si O Si Si O Si O Si Si O O Si O O O O O O O Si O Si O O O O O O O O O O Hf O O O O O O Hf Hf O Hf Hf Hf Hf O Hf O O Hf Hf Hf O O O O O O Hf Hf O O O O O O O Hf O O Hf O O O O O Hf O Hf O O O O O O O Hf O Hf O Hf Hf O O O Hf O Hf Hf O O O O O O Zr Ce O O O Zr Zr O O Zr O O O O O Zr Ce Zr", "tags": "111001111100101010001101100110101000101010111000011100101001101101110101111211211211111112111211211121221121112122111221211122121221121121112211111111111111111111111111", "positions_angstrom": [[2.648, 1.072, 14.264], [4.715, 4.766, 10.313], [3.765, 9.136, 12.289], [3.596, 3.694, 6.49], [5.059, 10.08, 8.31], [4.944, 6.691, 15.407], [0.5, 7.058, 12.111], [0.404, 8.139, 10.895], [8.292, 3.814, 10.47], [3.446, 7.719, 12.998], [6.963, 6.134, 8.077], [6.933, 4.547, 8.368], [9.867, 9.421, 10.868], [4.485, 0.013, 5.099], [6.003, 3.625, 12.779], [4.47, 0.942, 7.614], [9.528, 3.458, 14.076], [0.477, 1.61, 7.757], [4.698, 9.013, 7.162], [1.615, 8.083, 6.949], [4.156, 6.529, 12.166], [10.338, 5.904, 9.174], [4.222, 6.594, 6.443], [1.127, 2.305, 11.842], [5.706, 0.361, 11.608], [10.227, 4.294, 7.099], [6.672, 10.283, 8.476], [4.961, 9.504, 11.242], [2.981, 4.16, 12.212], [5.058, 1.201, 6.096], [7.741, 6.385, 11.766], [3.952, 9.093, 5.698], [10.11, 10.438, 9.625], [4.401, 7.62, 5.162], [2.312, 8.982, 5.74], [0.42, 6.954, 6.876], [1.886, 7.376, 12.893], [8.428, 6.353, 7.375], [4.494, 3.35, 9.532], [5.656, 6.439, 7.185], [0.305, 5.46, 11.539], [4.059, 3.789, 8.037], [2.716, 2.585, 11.814], [3.427, 2.425, 10.351], [7.338, 3.301, 9.286], [4.502, 2.638, 5.646], [7.608, 0.792, 7.577], [0.862, 3.185, 7.574], [8.03, 2.126, 8.449], [7.303, 7.614, 10.816], [3.452, 1.604, 12.905], [0.985, 5.113, 9.965], [9.959, 5.845, 7.615], [2.048, 3.235, 6.474], [8.41, 8.764, 10.665], [10.395, 0.1, 8.011], [6.883, 7.066, 9.367], [1.39, 3.783, 9.001], [3.802, 5.15, 5.842], [4.409, 9.642, 9.716], [4.211, 3.437, 14.929], [8.996, 0.065, 7.148], [6.631, 3.54, 15.254], [3.574, 5.349, 11.267], [0.916, 9.347, 7.75], [5.516, 4.142, 14.246], [5.924, 2.611, 9.734], [3.953, 7.735, 14.571], [6.688, 1.162, 6.261], [2.388, 5.856, 10.26], [2.917, 7.122, 7.358], [6.003, 8.304, 11.443], [3.445, 0.19, 20.656], [1.506, 3.417, 20.223], [5.76, 6.129, 18.655], [6.775, 0.287, 24.901], [8.06, 7.251, 16.619], [9.12, 9.877, 20.264], [8.705, 6.064, 23.26], [9.471, 2.506, 19.819], [1.613, 2.305, 14.655], [9.969, 4.023, 22.519], [10.131, 6.851, 17.347], [8.714, 3.86, 15.982], [9.897, 7.735, 19.228], [1.262, 8.447, 15.587], [0.196, 4.047, 18.62], [5.226, 7.13, 20.276], [0.208, 2.413, 21.602], [5.302, 5.864, 23.77], [3.516, 7.958, 21.196], [5.748, 2.232, 21.7], [8.41, 1.928, 12.409], [3.615, 9.455, 23.728], [5.332, 2.181, 16.325], [10.382, 5.971, 21.931], [7.641, 7.642, 22.554], [4.059, 2.719, 20.43], [8.696, 4.367, 18.043], [8.445, 0.0, 17.957], [6.687, 4.865, 24.744], [10.416, 5.722, 19.844], [0.407, 7.564, 23.024], [5.535, 9.906, 23.71], [2.497, 9.062, 19.673], [9.127, 7.478, 21.151], [7.449, 2.73, 22.811], [6.063, 6.281, 21.941], [6.636, 3.767, 20.591], [3.816, 5.442, 20.159], [2.027, 2.527, 22.645], [5.897, 0.314, 17.054], [2.779, 0.598, 22.473], [6.1, 7.934, 23.88], [2.994, 0.035, 18.184], [7.057, 9.831, 19.494], [3.535, 2.789, 17.456], [6.42, 0.319, 22.093], [4.661, 4.15, 22.747], [0.559, 9.303, 18.405], [3.548, 6.595, 24.272], [3.057, 4.19, 21.609], [5.84, 3.455, 17.85], [10.196, 0.539, 18.854], [8.583, 9.321, 23.172], [9.927, 0.855, 22.615], [0.153, 3.817, 16.531], [8.939, 2.451, 24.85], [1.065, 0.723, 20.453], [1.875, 5.69, 22.238], [4.495, 1.341, 23.297], [7.456, 3.031, 19.073], [6.622, 1.282, 19.76], [8.217, 0.979, 23.731], [9.587, 0.558, 14.883], [10.212, 9.32, 21.986], [8.341, 4.106, 23.945], [7.911, 2.153, 16.789], [0.944, 1.996, 18.124], [6.686, 8.465, 20.937], [2.498, 7.722, 23.028], [1.493, 9.654, 22.776], [2.701, 1.752, 19.238], [4.34, 4.815, 18.323], [6.489, 0.951, 14.637], [9.961, 10.16, 12.323], [9.93, 7.401, 13.264], [8.674, 8.794, 15.56], [4.109, 5.834, 16.497], [3.737, 0.717, 15.418], [1.578, 6.844, 16.714], [4.281, 9.383, 16.951], [0.941, 8.213, 20.582], [5.56, 5.741, 14.267], [1.801, 5.556, 15.219], [6.536, 1.631, 12.786], [10.439, 9.12, 14.334], [1.499, 0.009, 13.82], [6.032, 7.664, 16.123], [7.919, 0.292, 16.023], [5.206, 8.934, 18.959], [8.005, 7.996, 18.509], [8.244, 5.7, 15.454], [2.878, 7.828, 18.074], [2.029, 4.922, 17.871], [2.146, 3.805, 15.979], [8.51, 4.58, 12.422], [10.318, 1.634, 13.253]]}, "structure_after_r2SCAN": {"cell_angstrom": [10.5, 10.5, 30.0], "elements": "Si O O Si Si Si Si O O Si Si O Si O O O O O O Si O O Si O O O O Si O Si O Si O O O O O O Si O O O Si O Si O Si Si O Si O Si Si O O Si O O O O O O O Si O Si O O O O O O O O O O Hf O O O O O O Hf Hf O Hf Hf Hf Hf O Hf O O Hf Hf Hf O O O O O O Hf Hf O O O O O O O Hf O O Hf O O O O O Hf O Hf O O O O O O O Hf O Hf O Hf Hf O O O Hf O Hf Hf O O O O O O Zr Ce O O O Zr Zr O O Zr O O O O O Zr Ce Zr", "tags": "111001111100101010001101100110101000101010111000011100101001101101110101111211211211111112111211211121221121112122111221211122121221121121112211111111111111111111111111", "positions_angstrom": [[2.691, 1.022, 14.186], [4.712, 4.772, 10.296], [3.771, 9.144, 12.286], [3.596, 3.694, 6.49], [5.059, 10.08, 8.31], [4.987, 6.633, 15.326], [0.484, 7.039, 12.077], [0.362, 8.093, 10.84], [8.296, 3.821, 10.492], [3.425, 7.726, 12.98], [6.963, 6.134, 8.077], [6.933, 4.547, 8.368], [9.858, 9.398, 10.843], [4.485, 0.013, 5.099], [6.047, 3.608, 12.674], [4.47, 0.942, 7.614], [9.582, 3.461, 13.97], [0.477, 1.61, 7.757], [4.698, 9.013, 7.162], [1.615, 8.083, 6.949], [4.099, 6.52, 12.15], [10.332, 5.892, 9.171], [4.222, 6.594, 6.443], [1.143, 2.256, 11.77], [5.746, 0.331, 11.548], [10.227, 4.294, 7.099], [6.672, 10.283, 8.476], [4.959, 9.49, 11.226], [2.96, 4.133, 12.153], [5.058, 1.201, 6.096], [7.756, 6.391, 11.746], [3.952, 9.093, 5.698], [10.103, 10.426, 9.614], [4.401, 7.62, 5.162], [2.312, 8.982, 5.74], [0.42, 6.954, 6.876], [1.849, 7.445, 12.865], [8.428, 6.353, 7.375], [4.513, 3.35, 9.522], [5.656, 6.439, 7.185], [0.321, 5.436, 11.526], [4.059, 3.789, 8.037], [2.725, 2.552, 11.755], [3.442, 2.402, 10.298], [7.357, 3.309, 9.296], [4.502, 2.638, 5.646], [7.608, 0.792, 7.577], [0.862, 3.185, 7.574], [8.03, 2.126, 8.449], [7.293, 7.618, 10.807], [3.48, 1.571, 12.826], [0.984, 5.106, 9.956], [9.959, 5.845, 7.615], [2.048, 3.235, 6.474], [8.375, 8.792, 10.673], [10.395, 0.1, 8.011], [6.893, 7.078, 9.352], [1.39, 3.783, 9.001], [3.802, 5.15, 5.842], [4.395, 9.623, 9.703], [4.259, 3.386, 14.824], [8.996, 0.065, 7.148], [6.691, 3.499, 15.12], [3.553, 5.34, 11.236], [0.916, 9.347, 7.75], [5.552, 4.102, 14.145], [5.943, 2.622, 9.745], [3.967, 7.696, 14.541], [6.688, 1.162, 6.261], [2.381, 5.87, 10.224], [2.917, 7.122, 7.358], [5.97, 8.263, 11.43], [3.506, 0.103, 20.539], [1.556, 3.312, 20.108], [5.819, 6.053, 18.551], [6.821, 0.181, 24.786], [8.118, 7.173, 16.509], [9.173, 9.784, 20.151], [8.75, 5.957, 23.145], [9.526, 2.413, 19.701], [1.65, 2.252, 14.572], [10.015, 3.917, 22.404], [10.166, 6.753, 17.24], [8.762, 3.812, 15.922], [9.929, 7.638, 19.131], [1.305, 8.396, 15.545], [0.244, 3.966, 18.521], [5.268, 7.041, 20.182], [0.253, 2.311, 21.501], [5.348, 5.757, 23.655], [3.557, 7.874, 21.071], [5.798, 2.138, 21.591], [8.465, 1.895, 12.368], [3.661, 9.348, 23.613], [5.396, 2.126, 16.218], [10.425, 5.867, 21.828], [7.687, 7.535, 22.439], [4.116, 2.642, 20.302], [8.733, 4.3, 17.933], [8.492, -0.044, 17.852], [6.733, 4.758, 24.629], [10.457, 5.623, 19.734], [0.453, 7.458, 22.909], [5.581, 9.8, 23.595], [2.52, 8.992, 19.579], [9.172, 7.377, 21.042], [7.494, 2.624, 22.696], [6.096, 6.183, 21.822], [6.702, 3.688, 20.486], [3.867, 5.353, 20.06], [2.072, 2.42, 22.53], [5.942, 0.26, 16.947], [2.825, 0.492, 22.358], [6.146, 7.828, 23.765], [3.026, -0.045, 18.071], [7.129, 9.747, 19.419], [3.588, 2.725, 17.345], [6.466, 0.213, 21.978], [4.706, 4.044, 22.632], [0.601, 9.208, 18.306], [3.594, 6.488, 24.157], [3.1, 4.088, 21.508], [5.912, 3.38, 17.744], [10.255, 0.451, 18.739], [8.629, 9.214, 23.056], [9.973, 0.749, 22.5], [0.205, 3.745, 16.434], [8.985, 2.344, 24.735], [1.13, 0.62, 20.333], [1.921, 5.583, 22.123], [4.541, 1.234, 23.182], [7.512, 2.936, 18.984], [6.673, 1.201, 19.662], [8.263, 0.873, 23.616], [9.668, 0.503, 14.835], [10.26, 9.215, 21.888], [8.387, 4.0, 23.83], [7.944, 2.088, 16.648], [0.995, 1.907, 18.005], [6.741, 8.36, 20.818], [2.544, 7.616, 22.913], [1.539, 9.547, 22.661], [2.752, 1.678, 19.122], [4.413, 4.732, 18.24], [6.535, 0.894, 14.533], [10.005, 10.123, 12.291], [9.91, 7.346, 13.228], [8.715, 8.73, 15.474], [4.17, 5.758, 16.409], [3.782, 0.662, 15.328], [1.626, 6.768, 16.637], [4.34, 9.323, 16.875], [0.978, 8.105, 20.469], [5.591, 5.702, 14.165], [1.86, 5.502, 15.132], [6.588, 1.616, 12.708], [10.505, 9.069, 14.285], [1.559, -0.054, 13.752], [6.087, 7.604, 16.023], [7.965, 0.218, 15.925], [5.267, 8.869, 18.841], [8.053, 7.942, 18.382], [8.278, 5.631, 15.308], [2.942, 7.77, 17.967], [2.075, 4.86, 17.768], [2.208, 3.748, 15.895], [8.541, 4.617, 12.456], [10.365, 1.586, 13.195]]}, "run_times": ["melt and quench of 2 cells with the learned potential PET-MAD, 64 runs (168 atoms): 2,177 to 7,781 s each on 4 vCPUs (AMD EPYC, Intel Xeon).", "r²SCAN relaxation, 128 runs (168 atoms): 385 to 3,536 s each on 16 vCPUs (AMD EPYC, Intel Xeon).", "HSE06 single point, 4 runs (168 atoms): 550 to 2,776 s each on 16 vCPUs (AMD EPYC, Intel Xeon)."]}